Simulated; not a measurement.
{"formula": "CsRb3Br4", "space_group": "Cmmm", "property": "relaxed structure and formation energy", "method": {"name": "r²SCAN+rVV10", "program": "dft"}, "notes": ["A learned potential took the relaxation's first steps, and DFT finished it. No distortion of lower symmetry was looked for, except any that an order of spins or orbitals brings, so the crystal may be unstable against one.", "The hull is built from a list of measured and predicted phases of these elements, in the same method. Most of those were relaxed by a learned potential and then loosely by DFT, which in a few left the potential's cell as it was.", "A label such as Rb1 counts that element's sites, in the structure's order.", "The formation energy is relative to bcc Cs, bcc Rb and solid Br₂.", "Our list of phases has no other structure of this formula, so none was compared.", "The gap of a halide in r²SCAN+rVV10 is typically 25 to 35% too narrow, by our tests."], "values": {"formation_energy_eV_per_atom": -1.986, "energy_above_hull_meV_per_atom": 18, "cohesive_energy_eV_per_atom": 3.14, "band_gap_eV": 4.82, "gap_is_direct": true, "least_direct_gap_eV": 4.82, "density_g_per_cm3": 3.51, "volume_Å3_per_atom": 41.89, "magnetic_order": "none", "dimensions_of_bonding": 3, "is_polar": false, "nearest_neighbours_Å": {"Rb–Br": 3.4, "Cs–Br": 3.55}, "neighbours": {"Cs": "6 Br at 3.55 Å [CsBr₆ octahedron]", "Rb1": "6 Br at 3.40 Å [RbBr₆ octahedron]", "Rb2": "6 Br at 3.47 Å [RbBr₆ octahedron]", "Br1": "4 Rb (2 at 3.40 and 2 at 3.47 Å) and 2 Cs at 3.55 Å", "Br2": "5 Rb (1 at 3.40 and 4 at 3.47 Å) and 1 Cs at 3.55 Å"}, "lowest_mixture_of_other_formulas": [{"formula": "RbBr", "space_group": "Pm-3m", "share_of_atoms": 0.75, "formation_energy_eV_per_atom": -1.985, "structure_is_from": "the Materials Project"}, {"formula": "CsBr", "space_group": "Pm-3m", "share_of_atoms": 0.25, "formation_energy_eV_per_atom": -2.06, "structure_is_from": "the Materials Project"}], "energy_above_that_mixture_meV_per_atom": 18}, "structure": {"cell": {"a": 9.838, "b": 13.892, "c": 4.904}, "sites": [["Cs", "2a", 0, 0, 0], ["Rb", "2b", 0.5, 0, 0], ["Rb", "4f", 0.25, 0.25, 0.5], ["Br", "4h", 0.2608, 0, 0.5], ["Br", "4i", 0, 0.2553, 0]], "relaxed_in": "r²SCAN+rVV10", "before_relaxation": {"source": "a calculated one from the Alexandria database", "space_group": "Cmmm", "cell": {"a": 10.038, "b": 14.182, "c": 5.016}, "sites": [["Cs", "2a", 0, 0, 0], ["Rb", "2b", 0.5, 0, 0], ["Rb", "4f", 0.25, 0.25, 0.5], ["Br", "4h", 0.2597, 0, 0.5], ["Br", "4i", 0, 0.2543, 0]]}}, "notes_on_the_results": {"notes": ["The RbBr in the mixture lies 3 meV per atom below its usual form, which is in space group Fm-3m (COD 9009737).", "The relaxed crystal is itself among the listed phases, one from Alexandria.", "No moments survive from a start with parallel spins.", "The band gap is direct, at Γ."], "on_the_method": {"known_error": "On compounds with a large volume per atom in our tests, it missed measured formation enthalpies by 0.06 eV per atom and volumes by 1.7% on average. Its competing phases and elements may have used any of our builds. Put on one zero, their energies agreed within 0.13 meV per atom in nine of ten, but about one magnetic run in fifty ended in another state."}}, "run_times": {"relaxation_and_ground_state": ["The learned potential PET-MAD, first guess at the structure, which DFT may not use (8 atoms): 11 s on 4 vCPUs (AMD EPYC).", "r²SCAN+rVV10 single point (8 atoms, 32 k-points, spin-polarised): 8 s on 4 vCPUs (Intel Xeon).", "r²SCAN+rVV10 relaxation (8 atoms, 32 k-points, 5 steps): 16 s on 4 vCPUs (Intel Xeon).", "r²SCAN+rVV10 relaxation (8 atoms, 120 k-points, 2 steps): 6 s on 16 vCPUs (Intel Xeon).", "r²SCAN+rVV10 single point with band energies, 2 runs (8 atoms, 32 k-points): 7 s (bands at 4 k-points) and 22 s (bands at 45 k-points) on 4 vCPUs.", "Together these used 5.9 vCPU-minutes."]}}